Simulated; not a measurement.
{"step": "Mo(Cp)* + O* → Mo(cyclo[CCHCHCHCH])* + OH*", "abbreviations": {"Cp": "cyclopentadienyl, C5H5"}, "face": "Mo(110)", "about": "Part of a network of reactions for the thermal atomic layer deposition of Mo on itself. The slab was cut from the crystal at rev-vdW-DF2's lattice (a = 3.149 Å), and is 6.7 Å thick, with its lowest 50% of atoms held. In rev-vdW-DF2's tests of this slab with Cl, CO and an adatom, a finer k-mesh than the energies' moved an energy of adsorption by up to 0.03 eV (1.5%), a wider cell (where the site was the same) by 0.02 eV (0.8%), and more held layers by 0.02 eV (0.9%), where the percentages are of those energies' mean size. ", "method": "Plane-wave PAW DFT in our DFT code. rev-vdW-DF2 made the structures and vibrations, from starts that learned potentials proposed, and r²SCAN+rVV10, optB88-vdW and RPBE are single points on those structures. optB88-vdW is close kin to rev-vdW-DF2, so their agreement shows little, and RPBE has no dispersion, so it binds large fragments too weakly. A star marks what is adsorbed. Each fragment is alone in its cell on a clean face, where a film that grows is crowded and rough. Energies are electronic, with no zero-point energy unless they say so. The slab is Mo64, with its lowest 32 atoms held, in a cell of 1.12 nm² by 25 Å, with a dipole correction. Its k-mesh is 2×2 shifted for structures and 3×3 for energies, which are extrapolated from a Gaussian smearing of 0.2 eV. Each energy had a search for lower electronic states. rev-vdW-DF2's also tested for a magnet, and the other methods have spin only where it found one. Wavenumbers are with the slab held still, so by the reduced mass the stretch of a bond to one of its atoms is too low, by up to about half where that atom is much the lighter. Reactants and products are each at their lowest found, and apart, from runs that aren't among those timed here. Atoms count as bonded within 1.22 times the sum of their covalent radii plus 0.1 Å, and hollows of different stacking aren't told apart.", "search": "The learned potential PET-MAD began 18 scans and 40 guesses with the bonds half made, and refined the lowest, which it also tried at 24 other places. Another learned potential climbed from 32 copies of the lowest tops. A second search began from a low pose of Mo(Cp)* that DFT had relaxed. DFT tried 4 of the lowest paths, and a lower one may exist. Moves between sites and conformers are taken to be faster than the step. One calculator jumped between all these structures, which is the likely cause of any warning on its trajectory's energy.", "known_errors": ["Against 15 barriers of small molecules on Ru, Rh, Ir and NiAl, derived from measurements (three are those of functionals that match molecular beams, one of them RPBE), the mean absolute error was 0.41 eV (46% of the mean size) in rev-vdW-DF2, 0.50 (55%) in r²SCAN+rVV10, 0.35 (39%) in optB88-vdW and 0.16 (18%) in RPBE. On average rev-vdW-DF2 put the 7 from the gas 0.56 eV (77%) too low, the 5 splittings on the surface 0.29 eV (31%) too low and the 3 recombinations 0.28 eV (22%) too high. In rev-vdW-DF2, 29 differences between them of over 0.2 eV (0.87 on average) were 58% off, and 86% had the right sign. So rev-vdW-DF2 missed our pass mark (0.2 eV and 25%, with differences under 50% off and 85% right in sign). RPBE met it. Trends between faces are barely tested. No measured case had a halogen, a precursor or a large ligand, or was on Mo or a silicide.", "In all 26 whole reactions that were checked against tabulated enthalpies (of metal halides, carbonyls and RuO₄), all four methods put the way from the gaseous precursor to the film too far uphill, by a mean 1.6 to 1.9 eV a molecule (47% to 57% of the mean size). Their spread doesn't show this error, and how it's shared among the steps is unknown.", "A random 162 steps were searched again on PET-MAD alone, about three times as hard and from another seed. In rev-vdW-DF2 its top was over 0.1 eV lower (about 14% of a typical barrier) in 24, and that much higher in 11. Only 10 of the lower ones were converged saddles that lead to the products, and those were at most 0.5 eV lower.", "As a test of the program alone, VASP made r²SCAN+rVV10 single points on the same structures for 1099 steps of smaller fragments without spin. Its barriers differed from our DFT code's by a mean 0.004 eV (0.6% of their mean size), and by at most 0.03."], "outcome": "The top is a saddle that was converged on DFT's forces, with a negative curvature along its mode. DFT relaxations from its two sides gave the structures before and after it. Those could stop at 0.05 eV/Å, so either may be a shelf and no true minimum.", "top_above_the_reactants_eV": {"rev-vdW-DF2": 1.55, "r²SCAN+rVV10": 1.57, "optB88-vdW": 1.54, "RPBE": 1.48, "range": "0.09 eV, 6% of their mean size (0.03 eV without RPBE)"}, "reaction_energy_eV": {"rev-vdW-DF2": 0.83, "r²SCAN+rVV10": 0.82, "optB88-vdW": 0.83, "RPBE": 0.84, "range": "0.02 eV, 2% of their mean size (0.01 eV without RPBE)", "signs": "agree"}, "rates": {"about": "By transition-state theory, at kT/h over the highest in free energy of the top and the two sides, with no tunnelling, diffusion or count of equivalent paths. Where two fragments meet, a constant is per site, and is to be multiplied by both coverages. The adsorbate's atoms vibrate harmonically on a rigid slab, with imaginary modes and those under 50 cm⁻¹ raised to that, which understates the entropy of what is loosely bound.", "°C": [200, 300, 400], "forward": {"rev-vdW-DF2_zero_point_change_to_the_top_eV": -0.1, "rev-vdW-DF2_prefactor_over_the_top_at_300_°C_per_s": "6.8e+12", "log10_rate_constant_per_s": {"rev-vdW-DF2": [-2.7, 0.1, 2.0], "r²SCAN+rVV10": [-3.0, -0.2, 1.8], "optB88-vdW": [-2.5, 0.2, 2.1], "RPBE": [-2.0, 0.7, 2.5], "range": [1.0, 0.9, 0.7], "range_without_RPBE": [0.5, 0.4, 0.3]}}, "backward": {"rev-vdW-DF2_zero_point_change_to_the_top_eV": -0.1, "rev-vdW-DF2_prefactor_over_the_top_at_300_°C_per_s": "3.8e+12", "log10_rate_constant_per_s": {"rev-vdW-DF2": [6.0, 7.1, 8.0], "r²SCAN+rVV10": [5.5, 6.8, 7.6], "optB88-vdW": [6.1, 7.3, 8.1], "RPBE": [6.8, 7.8, 8.5], "range": [1.3, 1.0, 0.9], "range_without_RPBE": [0.6, 0.5, 0.5]}}}, "in_rev-vdW-DF2": {"apart": {"Mo(Cp)*": "Mo to 4 Mo; C to 1 Mo; C to 2 Mo (×4)", "O*": "O to 3 Mo", "Mo(cyclo[CCHCHCHCH])*": "Mo to 4 Mo; C to 1 Mo (×3); C to 2 Mo (×2)", "OH*": "O to 3 Mo"}, "along_the_path": {"before": {"eV_against_the_top_on_the_structures_mesh": -1.14, "parting_C4–H5_Å": 1.12, "forming_H5–O12_Å": 2.42, "bonded": "Mo to 4 Mo; C to 1 Mo (×2); C to 2 Mo; H to 1 Mo; O to 3 Mo"}, "top": {"eV_against_the_top_on_the_structures_mesh": 0.0, "parting_C4–H5_Å": 1.49, "forming_H5–O12_Å": 1.22, "bonded": "Mo to 4 Mo; C to 1 Mo (×2); C to 3 Mo; H to 1 Mo; O to 3 Mo"}, "after": {"eV_against_the_top_on_the_structures_mesh": -0.42, "parting_C4–H5_Å": 2.82, "forming_H5–O12_Å": 0.97, "bonded": "Mo to 4 Mo; C to 1 Mo (×2); C to 3 Mo; O to 3 Mo"}}, "at_the_top": {"bonds_to_the_slab_Å": {"Mo1–Mo(s)": [2.38, 2.44, 2.69, 3.02], "C2–Mo(s)": [2.41], "C4–Mo(s)": [2.23, 2.52, 2.54], "H5–Mo(s)": [2.02], "C6–Mo(s)": [2.33], "O12–Mo(s)": [2.09, 2.11, 2.25]}, "own_bonds_Å": {"Mo1–C2": 2.52, "C2–C4": 1.49, "C4–C6": 1.48, "C6–C8": 1.41, "Mo1–C10": 2.29, "C2–C10": 1.46, "C8–C10": 1.41, "H5–O12": 1.22}, "bader_charge_e": -1.55, "bader_charges_e": {"Mo1": 0.19, "C2": -0.24, "C4": -0.54, "C6": -0.22, "C8": -0.03, "C10": -0.21, "O12": -1.12}, "work_function_eV": {"clean": 4.84, "with_it": 4.13}, "d_band_centre_of_the_bonded_atoms_when_clean_eV": -0.21, "largest_move_of_a_slab_atom_Å": 0.16, "wavenumbers_cm-1": "1368i 100 111 137 181 202 218 233 264 305 326 379 496 552 573 589 681 729 797 808 850 933 975 1039 1044 1074 1139 1211 1258 1353 1382 1400 3009 3029 3070 3121", "structure_Å": "Mo1 0.00 0.00 1.84; C2 -2.23 0.98 2.51; H3 -2.19 2.05 2.74; C4 -3.42 0.37 1.85; H5 -4.90 0.52 1.92; C6 -3.46 -1.01 2.38; H7 -4.36 -1.64 2.41; C8 -2.40 -1.21 3.29; H9 -2.24 -2.12 3.86; C10 -1.66 -0.01 3.41; H11 -1.01 0.22 4.26; O12 -5.98 0.27 1.41; Mo(s) -0.73 -1.39 0.04; Mo(s) -1.73 1.20 0.16; Mo(s) 1.97 -1.40 0.02; Mo(s) 1.03 1.25 0.01; Mo(s) -3.40 -1.42 0.09; Mo(s) -4.46 1.26 0.10; Mo(s) -6.25 -1.35 0.09; Mo(s) -7.20 1.28 0.05"}}, "doubts": ["Some of these results are doubtful; see the notes after them."], "notes_on_the_results": {"doubts": ["Mo(Cp)* has a ring that lies on the slab, and holds its Mo by only one carbon, so it's well on the way to splitting.", "Mo(cyclo[CCHCHCHCH])* has a ring that lies on the slab, and holds its Mo by only one carbon, so it's well on the way to splitting."]}, "run_times": ["a search for a fragment's poses with the learned potential PET-MAD (75 atoms): 452 s on 16 vCPUs (AMD EPYC).", "a search for a step's saddles with the learned potential PET-MAD, 2 runs (76 atoms): 810 to 1,597 s each on 16 vCPUs (AMD EPYC, Intel Xeon).", "rev-vdW-DF2 search for a saddle and its ends in our DFT code, with the learned potential PET-MAD choosing the steps, 3 runs (76 atoms): 682 to 1,030 s each on 16 vCPUs (AMD EPYC).", "rev-vdW-DF2 relaxation of a slab in our DFT code (64 atoms): 29 s on 16 vCPUs (AMD EPYC).", "rev-vdW-DF2 single point on a slab in our DFT code, with a search for lower electronic states, 3 runs (64 to 76 atoms): 20 to 363 s each on 16 vCPUs (AMD EPYC).", "r²SCAN+rVV10 single point on a slab in our DFT code, with a search for lower electronic states, 2 runs (64 to 76 atoms): 166 to 171 s each on 16 vCPUs (AMD EPYC).", "optB88-vdW single point on a slab in our DFT code, with a search for lower electronic states, 2 runs (64 to 76 atoms): 41 to 72 s each on 16 vCPUs (AMD EPYC).", "RPBE single point on a slab in our DFT code, with a search for lower electronic states, 2 runs (64 to 76 atoms): 45 to 76 s each on 16 vCPUs (AMD EPYC).", "searches for saddles and their ends with a learned potential, and not DFT (76 atoms): 15 s on one shared H100.", "rev-vdW-DF2 force constants of an adsorbate by finite differences in our DFT code, 2 runs (76 atoms): 636 to 832 s each on 16 vCPUs (AMD EPYC)."]}